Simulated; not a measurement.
{"formula": "La2Cu4Ga3Sn", "space_group": "P-4m2", "property": "electric field gradients and quadrupole couplings", "method": {"name": "r²SCAN", "program": "dft", "known_error": "In our tests on 74 crystals, 83 quadrupole couplings of various elements lay typically 10% from the measured ones, and within 25% four times in five, though small ones can be far off."}, "notes": ["Spin–orbit coupling is left out, which can move the gradients at and beside Sn. In our tests it moved some heavy elements' by next to nothing, and Bi's in Bi₂Se₃ by over half."], "caution": "Some of these results are doubtful; see the notes after them.", "values": {"sites": null}, "structure": {"cell": {"a": 4.306, "c": 10.277}, "sites": [["La", "2g", 0, 0.5, 0.2364], ["Cu", "1a", 0, 0, 0], ["Cu", "1b", 0.5, 0.5, 0], ["Cu", "2g", 0, 0.5, 0.6424], ["Ga", "1c", 0.5, 0.5, 0.5], ["Ga", "2g", 0, 0.5, 0.8808], ["Sn", "1d", 0, 0, 0.5]], "relaxed_in": "r²SCAN", "starting_structure": "a calculated one from the Alexandria database"}, "ground_state": {"method": "r²SCAN", "program": "dft", "energy_above_hull_meV_per_atom": 33, "magnetic_order": "none"}, "notes_on_the_results": {"notes": ["The gradients are for atoms at rest. Vzz is the tensor's principal value of largest size, in 10²¹ V/m², and η its asymmetry. C_Q is the size of eQVzz/h, for ⁶³Cu, which has spin 3/2 and Q = −220 mb (Stone, IAEA, INDC(NDS)-0833, 2021). A site's number counts its element's sites in the structure's order. None is given as a value, since a gradient at Cu didn't settle.", "The gradient at Cu1 didn't settle, since its Vzz of about +0.03 changes by 0.05 on a coarser mesh of k-points.", "The gradient at Cu2 didn't settle, since its Vzz of about +0.13 changes by 0.09 on a coarser mesh of k-points.", "At Cu3, Vzz = +0.39 at right angles to c and η = 0.68, so ⁶³Cu has C_Q = 2.06 MHz and its NQR line at 1.10 MHz. A coarser mesh of k-points changes it by 14%.", "By Löwdin's projections, Cu3's d orbitals hold 9.70 electrons, and dxy + dx²−y² − (dxz + dyz)/2 − dz² is 0.00, with z along the axis of Vzz. These counts move charge from anions to cations, so they compare only between sites with like neighbours, and to about 0.03 electron. A positive imbalance makes Vzz more positive, but uneven p orbitals, which aren't counted, often outweigh it.", "Vzz at other sites: La +5.48, Ga1 −6.98, Ga2 +1.01, Sn −15.8.", "At another element's site that isn't called unsure, a coarser mesh of k-points may change the gradient by up to a quarter, or by 0.04 × 10²¹ V/m² where it is small."]}, "run_times": {"this_property": ["r²SCAN single point with electric field gradients (10 atoms, 2,048 k-points): 33 s on 16 vCPUs (AMD EPYC).", "r²SCAN single point with electric field gradients (10 atoms, 968 k-points): 65 s on 4 vCPUs (AMD EPYC).", "r²SCAN single point (10 atoms, 486 k-points): 52 s on 4 vCPUs (AMD EPYC).", "Together these used 17 vCPU-minutes."]}}